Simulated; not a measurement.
{"fragment": "H", "formula": "H", "covered_by": "I*, 6 in the cell, or 5.2 a nm²", "face": "NiSi(111)", "about": "Part of a network of reactions for the thermal atomic layer deposition of NiSi on itself. The slab was cut from the crystal at rev-vdW-DF2's lattice (a = 5.156, b = 3.364, c = 5.600 Å), and is 8.2 Å thick, with its lowest 57% of atoms held and Ni and Si outermost. In rev-vdW-DF2 it had the lowest surface energy, by only 1 to 3%, of 39 endings of 9 low-index faces that aren't polar, each in its smallest cell, at chemical potentials midway between those of the film's equilibria with its two neighbouring solids. In rev-vdW-DF2's tests of this slab with Cl, CO and an adatom, a finer k-mesh than the energies' moved an energy of adsorption by up to 0.01 eV (0.8%), a wider cell (where the site was the same) by 0.009 eV (0.7%), and more held layers by 0.03 eV (2.3%), where the percentages are of those energies' mean size.", "method": "Plane-wave PAW DFT in our DFT code. rev-vdW-DF2 made the structures and vibrations, from starts that learned potentials proposed, and r²SCAN+rVV10, optB88-vdW and RPBE are single points on those structures. optB88-vdW is close kin to rev-vdW-DF2, so their agreement shows little. RPBE has no dispersion, so it binds large fragments too weakly, to the slab and to each other. A star marks what is adsorbed. Energies are electronic, with no zero-point energy unless they say so. PET-MAD ran with D3 dispersion. The slab is Ni42Si48, with its lowest 51 atoms held, in a cell of 1.16 nm² by 25 Å, with a dipole correction. Its k-mesh is 2×2 shifted for structures and 3×3 shifted for energies, which are extrapolated from a Gaussian smearing of 0.2 eV. Each energy had a search for lower electronic states. rev-vdW-DF2's also tested for a magnet, and the other methods have spin only where it found one. In a bond or a structure the slab's atoms are marked (s) and the layer's (l), and z is from the slab's highest atom under the layer alone. Atoms count as bonded within 1.22 times the sum of their covalent radii plus 0.1 Å, and hollows of different stacking aren't told apart. Wavenumbers are with the slab held still, so by the reduced mass the stretch of a bond to one of its atoms is too low, by up to about half where that atom is much the lighter. The layer is held still too, so the stretch of a heavy atom's bond to one of its light atoms can be several times too low. The layer's copies are spectators, and whatever the equation names is added to them. Every structure has that same count, which stay whole on the slab but are arranged anew, and its energy is taken against the layer alone, as its own search arranged it, which needn't be the lowest way. What is added can squeeze the spectators into the rest of a small cell, which can cost more than on a wide face at this coverage. Only a metal atom that is added, bare or in a complex, may bond to spectators, and not if one of its ligands is their like. Any other bond to one counts as another species, and so as another step. Whether such a layer would form, or last at a process's temperature, isn't tested here.", "the_layer_alone_in_rev-vdW-DF2": {"copies_by_their_bonds": {"I to 1 Si": 4, "I to 1 Ni and 1 Si": 2}}, "known_errors": ["Against 9 binding energies of H, O and small molecules on Ru, Rh and Ir, derived from measurements, the mean absolute error was 0.33 eV (29% of the mean size) in rev-vdW-DF2, 0.49 (43%) in r²SCAN+rVV10, 0.33 (29%) in optB88-vdW and 0.29 (25%) in RPBE. In rev-vdW-DF2, all of them were too strong. RPBE's error is mostly that of NH₃ and two alkanes, which it binds too weakly or not at all. In rev-vdW-DF2, 7 differences between them of over 0.2 eV (0.61 on average) were 25% off, and 100% had the right sign. So rev-vdW-DF2 missed our pass mark (0.2 eV and 25%, with differences under 50% off and 85% right in sign). Trends between faces are barely tested. No measured case had a halogen, a precursor or a large ligand, or was on Mo or a compound.", "That check is of clean faces. Among spectators only two values were checked, water's binding among O on Ru and CO's barrier to burning among O on Rh (with 0.44 of a layer, against the measured 0.5), and the mean absolute error was 0.18 eV (20% of the mean size) in rev-vdW-DF2, 0.33 (37%) in r²SCAN+rVV10, 0.18 (21%) in optB88-vdW and 0.27 (30%) in RPBE. These are too few for a pass.", "A lower arrangement may exist. A fragment that is no step's reactant has seldom had such a start.", "Of 161 random states and tops on covered faces, a search twice as long from another seed found one lower by over 0.1 eV for 29 (18%), by 1.12 eV at most, and only a higher one for 25. It found one for 1 of the 2 that had none.", "In 14 random cases with no spin in the narrower cells, VASP's r²SCAN+rVV10 gave the saddles' heights over their two ends within 0.008 eV of this program's on average (1.0% of their mean size), and 0.04 eV at worst."], "search": "The learned potential PET-MAD relaxed 62 starts, and then 32 changes to the lowest. Some were set aside, as a spectator rose out of contact with the slab (3 starts); it bonded to a spectator (2 starts). Another learned potential relaxed the lowest again. DFT relaxed 5 of the proposed structures.", "reaction": "0.5 H2(g) → H*", "its_energy_eV": {"covered": {"rev-vdW-DF2": -0.11, "r²SCAN+rVV10": -0.2, "optB88-vdW": -0.11, "RPBE": 0.04, "range": "0.24 eV, 209% of their mean size (0.09 eV without RPBE)", "signs": "differ, but only by RPBE's"}, "clean": {"rev-vdW-DF2": -0.61, "r²SCAN+rVV10": -0.74, "optB88-vdW": -0.61, "RPBE": -0.53}}, "rise_from_the_clean_face_eV": {"rev-vdW-DF2": 0.49, "r²SCAN+rVV10": 0.54, "optB88-vdW": 0.5, "RPBE": 0.57, "range": "0.08 eV, 15% of their mean size (0.05 eV without RPBE)", "signs": "agree"}, "in_rev-vdW-DF2": {"bonded": "H to 1 Si", "bonded_on_the_clean_face": "H to 1 Si", "bonds_to_the_slab_Å": {"H1–Si(s)": [1.5]}, "bader_charge_e": -0.62, "work_function_eV": {"the_layer_alone": 4.92, "with_it": 4.92}, "wavenumbers_cm-1": "539 636 2031", "to_the_nearest_spectators_Å": ["H1–I(l) 3.18", "H1–I(l) 3.23", "H1–I(l) 3.49"], "structure_Å": "H1 0.00 0.00 1.17; Si(s) 0.60 -0.17 -0.19; I(l) 0.60 -2.83 2.51; I(l) 2.36 1.92 2.25; I(l) -1.51 3.02 2.04"}, "run_times": ["a search for a fragment's layers with the learned potential PET-MAD (102 atoms): 2,554 s on 16 vCPUs (AMD EPYC).", "anneals by molecular dynamics, and relaxations with a learned potential, and not DFT (96 atoms): 101 s on one shared H100.", "relaxations with a learned potential, and not DFT, 2 runs (96 to 97 atoms): 1 s each on one shared H100.", "rev-vdW-DF2 relaxation of a slab in our DFT code, 10 runs (96 to 97 atoms): 73 to 136 s each on 16 vCPUs (AMD EPYC, Intel Xeon).", "rev-vdW-DF2 single point on a slab in our DFT code, with a search for lower electronic states, 3 runs (96 to 97 atoms): 45 to 308 s each on 16 vCPUs (AMD EPYC).", "a search for a fragment's poses with the learned potential PET-MAD (91 atoms): 100 s on 16 vCPUs (AMD EPYC).", "a search for a fragment's poses among spectators with the learned potential PET-MAD (97 atoms): 409 s on 16 vCPUs (Intel Xeon).", "r²SCAN+rVV10 single point on a slab in our DFT code, with a search for lower electronic states, 2 runs (96 to 97 atoms): 209 to 269 s each on 16 vCPUs (AMD EPYC, Intel Xeon).", "optB88-vdW single point on a slab in our DFT code, with a search for lower electronic states, 2 runs (96 to 97 atoms): 77 to 128 s each on 16 vCPUs (AMD EPYC, Intel Xeon).", "RPBE single point on a slab in our DFT code, with a search for lower electronic states, 2 runs (96 to 97 atoms): 57 to 62 s each on 16 vCPUs (AMD EPYC, Intel Xeon).", "rev-vdW-DF2 force constants of an adsorbate by finite differences in our DFT code (97 atoms): 231 s on 16 vCPUs (Intel Xeon)."]}